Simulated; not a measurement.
{"reaction": "MoO2I2 → MoOI2 + O", "what": "Loss of O from diiododioxomolybdenum as an atom, in the gas", "about": "Each species is calculated as one uncharged molecule in vacuum, in its lowest form found, whatever its form in a real solid, liquid or vapour. Molecules are chosen to fill series, and some have never been made.", "series": ["Loss of O from MoO2Z2 as an atom, in the gas"], "method": {"program": "The DFT code, in Gaussian basis sets, with all electrons and scalar relativity (X2C).", "structures": "Shapes, conformers and spins were searched with the learned potential OrbMol-v2. The lowest few of each spin were then relaxed in PBE0-D3(BJ), which also gave the harmonic vibrations. That used x2c-TZVPPall on C and H, and the energies' basis on other atoms.", "energies": "Single points on those structures, each with a search for lower electronic states, in x2c-TZVPPall (quadruple zeta from K on) with added diffuse functions, and with no counterpoise correction. Open shells are unrestricted, and so is a singlet where that lowers it. Each species has the spin that is lowest in ωB97M-V, which is the main method. ωB97M(2) is a double hybrid. Its second-order term can fail badly for a partly filled d shell, above all in the first row.", "CCSD(T)": "On restricted Hartree–Fock orbitals, in x2c-TZVPPall, plus MP2's change on going to x2c-QZVPPall with added diffuse functions. Hf to Hg instead have cc-pwCVTZ-PP and cc-pwCVQZ-PP, with core potentials. The valence is correlated, with any shells just under it, and the rest is frozen. It isn't extrapolated to a complete basis.", "thermal_terms": "An ideal gas at 1 bar, of rigid rotors with PBE0-D3(BJ)'s unscaled harmonic vibrations. The entropy of modes under about 100 cm⁻¹ is damped by Grimme's formula. Only one conformer counts, so entropies and free energies of floppy molecules are rough. All the methods share these terms, and the spin–orbit shift.", "charges_and_bond_orders": "Intrinsic charges and spin populations come from the DFT code's own form of intrinsic atomic orbitals, and bond orders are Wiberg–Mayer indices in similar orbitals.", "spin_orbit_coupling": "Its shift is that of self-consistent two-component PBE0, in a triple-zeta basis with spin–orbit core potentials on heavy atoms. A light degenerate radical has its first-order lowering instead, and a free F, Cl or Br atom has its hydride's shift plus that lowering (an atom's from the DFT code's built-in PBE atom)."}, "check_against_measurements": "This reaction counts as unchecked, as the check had too few cases like it. On 30 measured transition metals' bond enthalpies (nearly all to F, Cl or methyl, and none of them to Zr or Hf), ωB97M-V is off by a mean of 18 kJ/mol (4.8%), and passes the marks that were set beforehand.", "check_of_the_search": "Of 139 random reactions that were searched again, with 2.5 times the effort and other random starts, 0 of 263 species and 2 of 32 saddles came out over 4 kJ/mol lower. The largest fall in a barrier was 41 kJ/mol (13%). The reaction enthalpies moved by a mean of 0.1 kJ/mol (0.04%). That leaves out 1 whose repeat hadn't ended.", "doubts": ["Some of these results are doubtful; see the notes after them."], "products_less_reactants": {"enthalpy_at_298_K_kJ_per_mol": {"ωB97M-V": 553.7, "PBE0-D3(BJ)": 566.0, "r²SCAN-D4": 618.9, "ωB97M(2)": 605.9, "CCSD(T)": 585.9}, "agreement": "The 5 values agree on its sign. They span 65 kJ/mol, or 12% of ωB97M-V's.", "its_parts_kJ_per_mol": {"ωB97M-V electronic energy": 559.5, "spin–orbit shift": -0.4, "PBE0-D3(BJ) zero-point energy": -10.1, "heating to 298 K": 4.7}, "PBE0-D3(BJ)_entropy_at_298_K_J_per_mol_K": 158, "ωB97M-V_Gibbs_energy_at_1_bar_kJ_per_mol": {"298 K": 506, "500 K": 475, "700 K": 443}, "D3(BJ)_dispersion's_part_of_PBE0's_value_kJ_per_mol": 5.4}, "the_broken_bond_in_PBE0-D3(BJ)": {"ligand": "O", "distances_Å": {"Mo–O": 1.662}, "bond_order": 1.87, "relaxed_force_constant_N_per_m": 859, "ligand's_intrinsic_charge_e": -0.46, "ligand's_Bader_charge_e": -0.76, "electronic_energy_to_part_the_unrelaxed_fragments_kJ_per_mol": 608, "their_relaxation_afterwards_kJ_per_mol": {"the rest": -37, "the ligand": 0}}, "ceilings_on_the_rate": {"method": "A rough ceiling, as no path was searched: the equilibrium constant, times the rate at which the two products would rejoin if every collision of hard spheres 5 Å across did so, and at most kT/h. A barrier to rejoining, a change of spin or the need to line up makes the real rate lower, perhaps by powers of ten. It's the forward rate alone, in the high-pressure limit, so a small molecule at a reactor's pressure can be far slower, and a surface far faster. The rates aren't checked against measurements, and an error of 10 kJ/mol changes one 8-fold at 300 °C. The methods share their entropies, whose error can be tenfold too, and isn't in the spread.", "200 °C": {"log10_of_the_rate_per_s": {"ωB97M-V": -42.9, "PBE0-D3(BJ)": -44.2, "r²SCAN-D4": -50.1, "ωB97M(2)": -48.6, "CCSD(T)": -46.4}, "spread_across_methods_in_powers_of_ten": 7.2, "in_ωB97M-V": {"set_by": "the products' parting", "ΔH_kJ_per_mol": 554, "log10_of_the_prefactor_of_exp(−ΔH/RT)_per_s": 18.3}}, "300 °C": {"log10_of_the_rate_per_s": {"ωB97M-V": -32.3, "PBE0-D3(BJ)": -33.4, "r²SCAN-D4": -38.2, "ωB97M(2)": -37.0, "CCSD(T)": -35.2}, "spread_across_methods_in_powers_of_ten": 5.9, "in_ωB97M-V": {"set_by": "the products' parting", "ΔH_kJ_per_mol": 555, "log10_of_the_prefactor_of_exp(−ΔH/RT)_per_s": 18.3}}, "400 °C": {"log10_of_the_rate_per_s": {"ωB97M-V": -24.8, "PBE0-D3(BJ)": -25.8, "r²SCAN-D4": -29.9, "ωB97M(2)": -28.9, "CCSD(T)": -27.3}, "spread_across_methods_in_powers_of_ten": 5.1, "in_ωB97M-V": {"set_by": "the products' parting", "ΔH_kJ_per_mol": 555, "log10_of_the_prefactor_of_exp(−ΔH/RT)_per_s": 18.2}}}, "species": [{"species": "MoO2I2", "name": "diiododioxomolybdenum", "formula": "I2MoO2", "spin": "singlet", "starts_relaxed": {"by the learned potential": 16, "by DFT, until clearly higher": 3}, "in_PBE0-D3(BJ)": {"bonds_to_the_centre": [{"ligand": "O", "count": 2, "distances_Å": {"Mo–O": 1.662}, "bond_order": 1.87, "relaxed_force_constant_N_per_m": 859, "ligand's_intrinsic_charge_e": -0.46}, {"ligand": "I", "count": 2, "distances_Å": {"Mo–I": 2.599}, "bond_order": 0.93, "relaxed_force_constant_N_per_m": 194, "ligand's_intrinsic_charge_e": -0.23}], "angles_degrees": {"I–Mo–I": [111], "I–Mo–O": [109], "O–Mo–O": [108]}, "centre's_charge_e": {"intrinsic": 1.37, "Bader": 2.2}, "dipole_moment_D": 1.8, "highest_filled_level_eV": -8.28, "orbital_gap_eV": 4.35, "zero_point_energy_kJ_per_mol": 21.2, "entropy_at_298_K_J_per_mol_K": 374, "strongest_harmonic_infrared_bands_[cm⁻¹,km/mol]": [[209, 4], [312, 65], [379, 2], [1023, 149], [1062, 146]], "atoms_Å": "Mo 0.000 0.000 0.000; O 1.227 -0.887 -0.685; O 0.528 1.570 0.131; I -0.523 -0.934 2.368; I -2.092 -0.084 -1.540"}}, {"species": "MoOI2", "name": "diiodooxomolybdenum", "formula": "I2MoO", "spin": "triplet", "⟨S²⟩_in_ωB97M-V": 2.017, "spins_tried": ["singlet", "triplet"], "electronic_energies_of_other_low_spins_over_this_one_kJ_per_mol": {"broken-symmetry singlet (a mixture of spins, with ⟨S²⟩ = 0.93 in ωB97M-V)": {"ωB97M-V": 27.2, "PBE0-D3(BJ)": 26.9, "r²SCAN-D4": 16.5, "ωB97M(2)": 28.3}}, "starts_relaxed": {"by the learned potential": 34, "by DFT, until clearly higher": 10}, "in_PBE0-D3(BJ)": {"bonds_to_the_centre": [{"ligand": "O", "count": 1, "distances_Å": {"Mo–O": 1.639}, "bond_order": 2.08, "relaxed_force_constant_N_per_m": 905, "ligand's_intrinsic_charge_e": -0.4}, {"ligand": "I", "count": 2, "distances_Å": {"Mo–I": 2.612}, "bond_order": 0.92, "relaxed_force_constant_N_per_m": 179, "ligand's_intrinsic_charge_e": -0.33}], "angles_degrees": {"I–Mo–I": [121], "I–Mo–O": [120]}, "centre's_charge_e": {"intrinsic": 1.07, "Bader": 1.63}, "centre's_intrinsic_spin_population": 2.05, "dipole_moment_D": 0.22, "highest_filled_level_eV": -7.07, "orbital_gap_eV": 3.63, "zero_point_energy_kJ_per_mol": 11.1, "entropy_at_298_K_J_per_mol_K": 372, "strongest_harmonic_infrared_bands_[cm⁻¹,km/mol]": [[201, 5], [293, 68], [1067, 202]], "atoms_Å": "Mo 0.000 0.000 0.000; O 0.529 -0.957 -1.221; I 0.280 2.591 -0.181; I -1.111 -1.086 2.100"}}, {"species": "O", "name": "oxygen atom", "formula": "O", "smiles": "[O]", "spin": "triplet", "⟨S²⟩_in_ωB97M-V": 2.004}], "notes_on_the_results": {"doubts": ["ωB97M-V's reaction energy is 32 kJ/mol below CCSD(T)'s 592 (both electronic), so the main value is unsure."]}, "run_times": ["search over shapes, conformers and spins, with the learned potential OrbMol-v2, 2 runs (4 to 5 atoms): 19 to 29 s each on 4 vCPUs (AMD EPYC, Intel Xeon).", "PBE0-D3(BJ) relaxations and vibrations, in the DFT code, 3 runs (1 to 5 atoms): 5 to 2,910 s each on 4 vCPUs (AMD EPYC, Intel Xeon).", "single points in four functionals, with PBE0's charges and bond orders, in the DFT code, 4 runs (1 to 5 atoms): 4 to 294 s each on 4 vCPUs (AMD EPYC).", "PBE0 single points without and with spin–orbit coupling, in the DFT code, 3 runs (1 to 5 atoms): 5 to 43 s each on 4 vCPUs (AMD EPYC).", "CCSD(T) in a triple-zeta basis, and MP2 in a quadruple-zeta one, in the DFT code, 2 runs (4 to 5 atoms): 49 to 131 s each on 16 vCPUs (AMD EPYC).", "CCSD(T) in a triple-zeta basis, and MP2 in a quadruple-zeta one, in the DFT code (1 atoms): 4 s on 4 vCPUs (AMD EPYC).", "PBE0-D3(BJ) single points of the two unrelaxed fragments, in the DFT code (4 atoms): 16 s on 4 vCPUs (AMD EPYC)."]}